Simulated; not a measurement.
{"formula": "MoC", "space_group": "P-6m2", "property": "plasma frequency and Fermi velocity", "method": {"name": "r²SCAN", "program": "The DFT code and BoltzTraP2 26.3.1", "known_error": "In our tests on 28 metals, its plasma frequencies missed the measured ones by 13% in the median and were mostly too high, most of all in the magnets Fe and FeSn, at 1.7 and 2.6 times the measured."}, "notes": ["BoltzTraP2 interpolated the bands from 624 irreducible k-points. The sums over the Fermi surface are at 300 K, without spin–orbit coupling. The plasma frequency is Drude's, unscreened. All electrons are taken to have one mean free path λ, which isn't calculated. Correlations that make electrons heavier are left out."], "structure": {"cell": {"a": 2.911, "c": 2.817}, "sites": [["Mo", "1a", 0, 0, 0], ["C", "1d", "1/3", "2/3", 0.5]], "relaxed_in": "r²SCAN", "starting_structure": "a calculated one from the Materials Project"}, "values": {"plasma_frequency_eV": 4.23, "rms_fermi_velocity_1e5_m_per_s": 6.1, "resistivity_times_mean_free_path_1e-16_ohm_m2": 17.2, "lowest_plasma_frequency_eV": 3.9, "highest_plasma_frequency_eV": 4.39, "resistivity_times_mean_free_path_along_best_axis_1e-16_ohm_m2": 15.9, "resistivity_times_mean_free_path_along_worst_axis_1e-16_ohm_m2": 20.6}, "ground_state": {"method": "r²SCAN", "program": "dft", "energy_above_hull_meV_per_atom": 0, "magnetic_order": "none"}, "notes_on_the_results": {"notes": ["The plasma frequency is 4.39 eV in the ab plane and 3.90 along c, with a root mean square of 4.23.", "The resistivity times λ is 15.9 × 10⁻¹⁶ Ω m² in the ab plane and 20.6 along c, with a harmonic mean of 17.2."]}, "run_times": {"this_property": ["r²SCAN single point with band energies, 3 runs (2 atoms, 14×14×14 k-mesh): from 3 s (bands at 320 k-points) to 5 s (bands at 624 k-points) on 4 vCPUs (AMD EPYC), summing to 12 s.", "BoltzTraP2, band interpolation and Boltzmann transport, 2 runs (2 atoms, 2 bands): 6 s (270 irreducible k-points) and 7 s (624 irreducible k-points) on 4 vCPUs (Intel Xeon).", "Together these used 1.7 vCPU-minutes."]}}